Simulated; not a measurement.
{"material": "amorphous La₇₂Al₂₈ oxide", "nominal_atomic_percent": {"Al": 11.2, "La": 28.8, "O": 60.0}, "how_its_cells_were_made": "The learned potential PET-MAD-S 1.6 cooled 6 melts of about 100 atoms (starting temperature 3600 to 4100 K) at 79 to 91 K/ps, with its pressure corrected to DFT's, to 45% of their starting temperature, and then to 300 K in a few ps. VASP, in r²SCAN+rVV10 without spin, then relaxed each glass's atoms and volume at 0 K. Springs kept the hot anions from pairing. So fast a quench leaves more disorder than a real glass has, and the composition may really crystallise or unmix.", "cell": "Number 2 of 6. One cell's values scatter about the glass's.", "atoms_in_the_cell": {"Al": 11, "La": 29, "O": 60}, "structure": {"method": "A learned potential's quench, last relaxed in r²SCAN+rVV10 by our DFT code.", "cubic_cell_side_angstrom": 11.624, "positions_angstrom": {"Al": [[5.82, 5.31, 10.97], [0.1, 9.4, 10.67], [4.26, 9.93, 0.89], [0.44, 9.34, 4.59], [6.35, 0.11, 11.62], [0.9, 0.2, 6.24], [1.02, 1.99, 8.88], [1.39, 2.72, 4.39], [10.32, 6.49, 11.02], [9.09, 6.89, 2.2], [4.41, 6.88, 1.23]], "La": [[10.07, 9.92, 1.69], [3.93, 1.79, 6.25], [5.67, 9.09, 6.83], [10.85, 4.08, 1.68], [9.37, 4.16, 9.53], [3.99, 7.5, 9.68], [9.14, 7.03, 7.02], [1.42, 0.74, 0.9], [7.55, 3.53, 1.15], [3.76, 6.88, 4.61], [9.64, 2.57, 6.54], [3.21, 10.63, 3.99], [6.92, 1.08, 3.62], [9.81, 0.82, 10.63], [10.53, 1.08, 3.56], [8.2, 9.0, 9.77], [1.85, 4.92, 10.8], [6.77, 0.78, 8.32], [0.95, 8.09, 7.54], [3.09, 10.84, 9.03], [7.39, 4.94, 4.39], [4.36, 2.73, 10.31], [9.05, 10.35, 6.07], [1.37, 7.86, 1.55], [6.08, 5.04, 7.81], [11.59, 6.25, 4.36], [3.91, 3.55, 2.45], [6.82, 8.91, 3.07], [1.35, 4.61, 7.17]], "O": [[6.09, 3.36, 3.3], [3.84, 9.55, 10.87], [1.72, 0.88, 7.66], [1.78, 1.06, 4.97], [7.67, 11.34, 10.51], [7.9, 1.03, 5.92], [10.82, 0.49, 6.07], [8.24, 4.64, 6.83], [7.4, 10.26, 7.86], [1.72, 8.36, 3.85], [3.44, 8.83, 7.87], [4.21, 5.82, 2.6], [1.97, 6.43, 5.88], [0.9, 2.38, 2.73], [9.35, 5.88, 0.76], [5.3, 2.77, 7.9], [11.34, 2.99, 8.25], [11.11, 5.94, 6.95], [5.7, 6.88, 0.05], [5.1, 0.57, 10.39], [5.31, 4.1, 0.53], [10.7, 7.77, 2.59], [9.29, 6.66, 9.6], [4.67, 11.45, 7.34], [1.35, 10.15, 5.93], [8.78, 1.97, 8.68], [0.9, 5.52, 2.19], [6.76, 1.45, 1.05], [8.52, 10.86, 3.48], [2.74, 2.84, 0.4], [3.23, 11.11, 1.74], [9.41, 2.96, 11.53], [5.58, 5.86, 5.72], [2.98, 6.67, 0.2], [1.06, 9.62, 9.26], [2.33, 3.17, 9.05], [4.79, 9.07, 4.64], [9.77, 8.94, 7.97], [5.93, 10.44, 1.12], [8.41, 8.44, 1.41], [0.02, 10.6, 3.48], [9.64, 5.42, 3.36], [11.54, 7.7, 11.17], [7.15, 4.48, 10.23], [11.23, 4.95, 10.88], [4.56, 5.14, 9.73], [10.92, 8.36, 5.46], [7.42, 6.68, 2.98], [6.24, 7.44, 8.49], [0.01, 3.44, 5.18], [4.16, 8.48, 1.94], [0.66, 1.05, 10.3], [10.67, 0.69, 1.27], [1.93, 6.26, 8.86], [10.09, 10.05, 10.76], [8.83, 2.63, 3.19], [0.8, 9.99, 0.56], [7.69, 8.57, 5.48], [4.71, 0.77, 4.35], [2.87, 3.58, 4.77]]}}, "density": {"method": "The volume that VASP's r²SCAN+rVV10 gave after the learned potential's quench.", "known_error": "It was 4% from the measured density (root mean square) in 45 oxide glasses and dense films.", "g_per_cm3": 5.59}, "thermal_conductivity": {"method": "Calculated by the harmonic theory of Allen and Feldman, in r²SCAN+rVV10 without spin, by our plane-wave PAW DFT code. That relaxed the cell's atoms again at its volume, to 0.003 eV/Å, and found its force constants by perturbation theory, at 500 eV and Γ. They were interpolated to 4×4×4 wavevectors, with the long-ranged forces of the Born charges. A mode's diffusivity sums its couplings to the others by the heat flux, and we gave that sum's delta function a Gaussian's standard deviation of 0.9 meV, which is four spacings of the lower half of the modes. The modes have Bose–Einstein statistics, and the structure is frozen at every temperature. Anharmonicity, the long free paths of sound waves, any electrons' heat and a film's interfaces are left out.", "known_error": "It usually reads low, and it failed its check on films. For about 55 bulk oxide glasses at room temperature, it gave a median 0.8 of the measured value, and 0.65 to 1.1 for eight in ten. About a quarter of those were measured as diffusivities, which we multiplied by our own heat capacities. For 19 oxide and nitride films the median was 0.8 too, but that range was 0.5 to 1.6, and it predicted the changes between one laboratory's films no better than assuming none. In–Zn and In–Ga–Zn oxides read 0.45 to 0.75, and no oxide of Hf or Zr could be checked. Other temperatures are nearly unchecked, and the cold values can be much lower still, as Si₃N₄'s was at 100 K.", "cautions": ["Some of these results are doubtful; see the notes after them."], "at_300_k_w_per_m_k": 0.72, "along_x_y_and_z_at_300_k_w_per_m_k": [0.665, 0.753, 0.743], "by_temperature_w_per_m_k": {"100 K": 0.406, "150 K": 0.539, "200 K": 0.626, "250 K": 0.682, "300 K": 0.72, "400 K": 0.766, "500 K": 0.79, "600 K": 0.804}, "notes_on_the_results": {"cautions": ["In this cell, some interpolated modes away from Γ are imaginary, and are left out."]}}, "dielectric_response": {"method": "Perturbation theory in r²SCAN+rVV10 by our DFT code, on a shifted 2×2×2 mesh, with the ions' part from the harmonic modes at Γ. One soft mode can dominate that part in a cell.", "known_error": "These weren't themselves checked against measurements. In 356 oxide cells both constants were a median 2% above those of a method in VASP, whose static constant erred by about 25% against measured oxides. That one was 1.6 to 1.8 times too high for five of nine films with much La or Zr, and only 0.4 to 0.6 of the four highest measured constants, those of Nb₂O₅, SrTa₂O₆, LaLuO₃ and a bismuth borate.", "electronic_dielectric_constant": 3.92, "static_dielectric_constant": 21.3, "mean_born_charges_e": {"Al": 2.64, "La": 4.01, "O": -2.42}}, "run_times": ["r²SCAN+rVV10 relaxation, perturbation theory with a field and Allen–Feldman sums in our DFT code (100 atoms): 681 s on 16 vCPUs (AMD EPYC)."]}